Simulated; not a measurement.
{"formula": "GdCrPoO6", "space_group": "P-31c", "property": "refractive index and optical absorption", "method": {"name": "r²SCAN by independent particles, moved to HSE06's gap, without excitons, local fields, phonons or spin–orbit coupling", "program": "dft", "known_error": "We have no test on magnets, and in our tests on 54 other crystals with direct gaps over 1.2 eV, it missed the refractive index measured below the gap by 3% on average."}, "notes": ["The onsets share the error of HSE06's gap. In our tests on 44 magnetic insulators of 3d metals, HSE06 missed the measured gap, mostly an edge of absorption, by 0.7 eV on average, and was usually too wide.", "The remaining notes are on the crystal's structure and ground state.", "Nearly all the compounds of Po from which the hull is built are copies of like elements' compounds, so a missing competing phase is likelier than usual.", "r²SCAN can choose the wrong magnetic order, or give one to a crystal that really has none."], "caution": "Some of these results are doubtful; see the notes after them.", "structure": {"cell": {"a": 5.271, "c": 9.866}, "sites": [["Gd", "2b", 0, 0, 0], ["Cr", "2c", "1/3", "2/3", 0.25], ["Po", "2d", "2/3", "1/3", 0.25], ["O", "12i", -0.0188, 0.3496, 0.639]], "relaxed_in": "r²SCAN", "starting_structure": "a guess, made by putting other elements into another crystal's structure, with its cell estimated from like compounds, by learned potentials and a fit to DFT's volumes"}, "values": {"refractive_index_at_long_wavelengths": 2.44, "electronic_permittivity": 5.96, "refractive_index_at_589_nm": 3.28, "refractive_index_at_589_nm_by_polarisation": {"across c": 3.7, "along c": 2.23}, "birefringence_at_long_wavelengths": 0.545, "birefringence_at_589_nm": 1.475, "abbe_number": null, "onset_of_direct_absorption_at_1_per_μm_eV": 2.07, "onset_above_band_gap_eV": 0.13, "onset_of_direct_absorption_at_10_per_μm_eV": 2.27, "direct_absorption_at_589_nm_per_μm": 2.2, "efficiency_of_an_ideal_solar_cell_0.5_μm_thick_by_direct_absorption_percent": 17.6}, "ground_state": {"method": "r²SCAN", "program": "dft", "energy_above_hull_meV_per_atom": 140, "magnetic_order": "antiferromagnetic"}, "notes_on_the_results": {"notes": ["Every transition is moved up by 1.25 eV, which makes the least direct gap 2.07 eV, as in HSE06. The band gap in HSE06 is 1.94 eV, and without phonons nothing is absorbed between the two.", "The transition across r²SCAN's least direct gap is weak: its Kane energy 2|p|²/m is 0.02 eV, as a mean over polarisations (0.03 across c and 0.00 along c). No transition at that point up to 3.0 eV higher has a mean Kane energy of 1 eV.", "Some polarisation reaches 1 per μm at 2.07 eV, and at 2.23 eV all of them do, a spread of 0.17 eV. By axis, it is first reached at 2.07 eV across c and 2.23 eV along c.", "Up to 9 eV, the mean ε₂, smoothed by 0.1 eV, has peaks of 13 at 2.5 eV, 3.2 at 4.9 eV and 7.7 at 8.3 eV.", "Light of 589 nm lies above the direct gap, so the index there is the real part of a complex one, which we haven't tested and which can change fast with the wavelength. The mean index doesn't rise from 656 nm to 486, where it is 2.88 and 2.26, so it has no Abbe number.", "Sunlight (AM1.5G) offers 15.9 mA/cm² above the band gap of 1.94 eV, of which a film 500 nm thick on a mirror, with no reflection at its front, absorbs 11.7 by direct transitions. With only the radiative loss of a perfect absorber with that gap, a film's efficiency would be 17.6%. That is as uncertain as the absorption near the edge.", "The shift exceeds the gap that it corrects, so the strength of the absorption near the edge is uncertain. Where that absorption is strong, the index is uncertain too, even at long wavelengths. In a magnet one shift for all transitions is crude, and those within an ion's own shell, which colour many such crystals, are missing. Its magnetic order, with its orbitals, has less symmetry than the given structure, and so adds to any difference between polarisations. Domains, or warmth, would average that part out. If p, d or f levels of Po form a band edge, spin–orbit coupling mixes them, which can brighten a weak or forbidden transition, though not one that parity forbids, and can shrink the spread between polarisations. r²SCAN misplaces the f levels of Gd, so the transitions from or to them are unreliable.", "The order of its spins splits polarisations that the given structure makes alike, so the spread of the onsets is unsure, and the birefringence may owe something to that order.", "The remaining notes are on the crystal's structure and ground state.", "A non-collinear magnetic order, of which none was calculated, is likely to be lower.", "The ground state's band edges weren't searched for again with spin–orbit coupling, so its gap with that may be too wide.", "Without a U, the gap in r²SCAN of a compound with moments on an open d shell can be several times too narrow."]}, "run_times": {"this_property": ["HSE06 single point with band energies (36 atoms, 16 k-points, bands at 7 k-points, spin-polarised): 3.7 min on 32 vCPUs (Intel Xeon).", "r²SCAN single point with independent-particle optics, 2 runs (36 atoms, 90 k-points, spin-polarised): 3.9 min (1 k-point for the optics, 114 empty bands) and 82 min (172 empty bands, k·p interpolation between the k-points) on 16 vCPUs (Intel Xeon).", "Together these used 25 vCPU-hours."]}}